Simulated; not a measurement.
{"property": "charge levels of a point defect", "host": "crystalline InGaZnO₄, with Ga and Zn ordered in rows", "formula": "InGaZnO4", "space_group": "P2/m", "defect": "Hf on a site of In", "symbol": "Hf_In", "method": "The defects' values and the gaps are calculated by DFT, and not measured. The main ones are the hybrid HSE06's, with PBE0's and r²SCAN's beside them where those were obtained. The program is the DFT code, a plane-wave PAW code, at 420 eV, with one mean-value k-point in each supercell. In every functional the cell is held at r²SCAN's lattice, and the host's sites and the distances between them are r²SCAN's. At each charge r²SCAN relaxed many starts in the small cell (sites, bonds made or broken, spins and random moves), and the best of those in the main cell. HSE06 then relaxed the best few at the charges that might be stable, with further starts where a carrier might settle on one atom. PBE0, whose gap is wider, relaxed HSE06's lowest states again. Charged cells have Kumagai and Oba's correction (Phys. Rev. B 89, 195205), by our own code, with the static permittivity. Band edges are the perfect crystal's in the same functional, a hybrid's from a coarse mesh plus r²SCAN's change to a fine one, and they aren't shifted to the measured gap. As a check of the size, r²SCAN's lowest structures were relaxed again in the large cell. There is no spin–orbit coupling, dispersion term or vibrational energy. Each run's spin is collinear and fixed. Open shells with no net spin were tried only on dangling bonds in a covalent crystal, or where some moments had turned over by themselves. Holes on separate anions were mostly tried only with parallel spins, so their net spin is undecided.", "known_error": "Against 60 measured levels of pairs, most of them in Si and none a deep one in an oxide, this method's HSE06 missed by 0.09 eV on average and by at most 0.42, so close levels or spins may be in the wrong order, and 14 of the 60 came out metastable or at or beyond a band's edge. Against 18 measured binding energies HSE06 missed by 0.21 eV on average and by at most 0.74, nearly always binding too strongly. Other functionals' values weren't checked against measurements. Levels in wide-gap oxides and nitrides are probably less sure, since they move with the share of exact exchange. The large cell moved about 95% of r²SCAN's levels and bindings by 0.09 eV or less, though it tends to move a layered host's further. Searching 61 defects again, with three times the random moves, found a lower state in HSE06 for 5 of them, by 0.2 to 0.5 eV, and at 7 of 183 stable charges.", "definitions": "Each charge has the lowest sites, shape and spin that were found for it, so a level may join states on unlike sites. Levels are thermodynamic. Stable charges, structures and unlabelled values are HSE06's. A level at or just beyond an edge is of a localised state, and may lie inside the real gap, above all where HSE06's is too narrow. Another functional's values are for the same charges, from its own valence band, and may lie outside its own gap. They're left out where no such state was obtained in it, or its lowest isn't counted. A state isn't counted if a carrier has over 30% of its weight spread on the far half of the atoms, so shallow, hydrogen-like levels are missing, and such a donor or acceptor shows as charged across the gap. Nor is one in which the host breaks down at an extreme charge, by joining its anions with more holes than the parts bring or by further atoms leaving their sites, though most that have a milder charge's shape do count, as do most pairs with v_O at +2. Such states weren't searched in full. A state's energy is its cell's less the perfect cell's, with its electrons exchanged at the valence band's top and no reservoir for its atoms. Its nearest atoms are in Å from its middle. An atom's moment is the spin in its share of the cell, which can be a neighbour's dangling bond's. A small v is a vacancy.", "notes_with_values_in_HSE06_unless_they_name_another_method": [], "band_gap_eV": {"HSE06": 2.98, "PBE0": 3.68, "r2SCAN": 1.78}, "stable_charges_in_HSE06": [1], "charge_transition_levels": [], "states": [{"method": "HSE06", "charge": 1, "stable_for_fermi_levels_eV": [0.0, 2.98], "net_spin_μB": 0, "structure": "One Hf lies 0.39 Å from a 6-fold site of In, with 7 O at 2.08 to 2.34 Å.", "energy_eV": {"HSE06": -10127.588}, "of_which_Kumagai_Oba_correction_eV": 0.224, "nearest_atoms": ["Hf 0.00 0.00 0.00", "O 1.75 -0.94 -0.61", "O 0.06 1.99 -0.61", "O -1.73 -1.00 -0.69", "O 0.00 -1.77 1.28", "O -1.53 0.89 1.28", "O 1.57 0.91 1.42", "O -0.05 -0.03 -2.34"], "next_state_found": {"method": "HSE06", "higher_by_eV": {"HSE06": 0.02}, "net_spin_μB": 0, "structure": "One Hf lies on a 6-fold site of In, with 6 O at 2.09 to 2.12 Å."}}], "search": {"charges_tried": [-1, 0, 1], "r2SCAN_relaxations_in_the_small_cell": 117, "r2SCAN_relaxations_in_the_main_cell": 5, "HSE06_relaxations": 2}, "host_crystal": {"lattice": "relaxed in r²SCAN", "primitive_cell_Å": ["6.6339 0.0247 0.0277", "-1.6478 2.8541 0.0000", "1.6985 0.9806 8.6079"], "atoms_Å": ["Ga 1.6543 2.8578 0.0470", "In 1.6927 2.8800 5.5759", "Ga 0.0327 1.9216 2.4968", "O 1.6350 2.8467 2.2002", "O 0.0520 1.9327 0.3436", "O 6.6606 1.9428 4.4664", "O 5.0066 0.9878 6.7130", "Zn 1.6929 0.9774 8.5639", "In 5.0097 2.8923 5.5897", "Zn 3.3403 1.9285 2.5878", "O 5.0529 2.9173 2.3209", "O 3.2680 1.8868 0.2505", "O 3.3670 1.9440 4.5695", "O 1.6662 0.9620 6.5822"], "static_permittivity_in_r2SCAN_xx_yy_zz": [9.2, 9.1, 17.2], "supercells": {"small": {"atoms": 84, "nearest_image_Å": 9.9}, "main": {"atoms": 168, "nearest_image_Å": 13.2, "matrix": [[-2, -3, 1], [0, 3, -1], [-1, -3, -1]], "k_point": [0.147, 0.187, -0.292]}, "large": {"atoms": 336, "nearest_image_Å": 17.3}}}, "run_times": ["search of many r²SCAN relaxations, four at a time, in the small cell, 3 runs (84 atoms): 499 to 1,055 s each on 16 vCPUs (AMD EPYC).", "r²SCAN relaxation, in the main cell, 6 runs: 78 to 208 s each on 8 vCPUs (AMD EPYC).", "HSE06 band edges, in the primitive cell (14 atoms): 20 s on 32 vCPUs (AMD EPYC).", "r²SCAN band edges, in the primitive cell, 2 runs (14 atoms): 8 to 75 s each on 32 vCPUs (AMD EPYC).", "HSE06 relaxation, in the main cell, 3 runs: 7 to 8 s each on one H100.", "r²SCAN relaxation, in the large cell: 64 s on 32 vCPUs (AMD EPYC).", "r²SCAN relaxation, in the large cell: 7 s on one H100.", "PBE0 relaxation, in the main cell, 2 runs: 7 s each on one H100.", "PBE0 band edges, in the primitive cell (14 atoms): 19 s on 32 vCPUs (AMD EPYC)."]}